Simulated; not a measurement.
{"formula": "BeO", "space_group": "P6_3mc", "property": "the elastic constants, and the bulk, shear and Young's moduli", "method": {"name": "small strains, starting from the crystal as relaxed in vdW-DF3-opt2", "program": "VASP 6.6.1", "run_in": "vdW-DF3-opt2", "as_run": ["VASP strained the relaxed crystal, in vdW-DF3-opt2."], "in_general": "The cell is strained slightly along each independent direction, its atoms are relaxed, and the elastic constants are read from the stresses, in the ground state's own method and magnetic order. The moduli are Hill's means for a dense polycrystal at 0 K. They say how a perfect crystal gives at first, and nothing of when it yields or breaks. Our DFT code, VASP or ABINIT gives the forces and stresses, and our own scripts fit the constants to them. Outside our DFT code they also relax the atoms, and they correct VASP's stress for its cutoff."}, "notes": ["VASP strained the relaxed crystal, in vdW-DF3-opt2."], "values": {"bulk_modulus_in_GPa": 216, "shear_modulus_in_GPa": 158, "Young's_modulus_in_GPa": 382}, "structure": {"cell": {"a": 2.701, "c": 4.389}, "sites": [["Be", "2b", "1/3", "2/3", 0], ["O", "2b", "1/3", "2/3", 0.3775]], "relaxed_in": "vdW-DF3-opt2", "starting_structure": "a measured one from the Crystallography Open Database"}, "notes_on_the_results": {"notes": ["Elastic constants in GPa (atoms relaxed under strains of about 1%, x along a and y in the plane of a and b): C₁₁ = 442, C₁₂ = 121, C₁₃ = 84.6, C₃₃ = 482, C₄₄ = 139.", "A polycrystal, by Hill's mean: bulk modulus 216 GPa, shear modulus 158 GPa, Young's modulus 382 GPa, Poisson's ratio 0.21."]}, "run_times": {"this_calculation": ["The learned potential PET-OMat, finite-difference Hessian to precondition DFT's relaxation, 4 runs (4 atoms): 9 to 10 s each on 4 vCPUs (AMD EPYC), summing to 37 s.", "VASP, vdW-DF3-opt2 relaxation in a fixed cell for the elastic constants, 4 runs (4 atoms, 847 k-points): from 18 s (2 steps) to 46 s (3 steps) on 16 vCPUs (AMD EPYC), summing to 2.1 min.", "Together these used 37 vCPU-minutes."]}}